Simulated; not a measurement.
{"formula": "Rb2SrThS4", "space_group": "P2/m", "property": "point defect", "of": {"defect": "F on S's site", "site": ["S", "2m", 0.2556, 0, 0.701]}, "method": {"name": "HSE06 supercell at one k-point, with the atoms held where r²SCAN+rVV10 left them after a search in PBEsol, and corrected for its size", "program": "VASP 6.6.1, with our DFT code for the band gap and the permittivities, and pydefect 0.10.1 for the correction"}, "notes": ["Charges from +1 to −1 were calculated, in a supercell of 48 atoms whose images lie 11.3 Å apart. There, at one mean-value k-point, away from Γ, VASP relaxed eleven defect structures with PBEsol, and then, with r²SCAN+rVV10, the best at each charge that the defect held. A relaxation stops, often at its first step in the second functional, once it is predicted to gain under 4 meV more in the first or 8 meV in the second, and that gain is counted. One that runs out of steps may have up to 50 meV left. The size correction (after Kumagai and Oba) uses a static permittivity of 7.2 to 12.3 by axis. Of two sites it is on the one that is lowest at a charge of +1, by 0.52 eV in PBEsol. Its other charges were started only there, and on another site its levels may differ.", "Only the nearest neighbours are listed, so longer bonds may be left out.", "The remaining notes are on the crystal's structure and ground state.", "The gap in r²SCAN+rVV10 is typically 20 to 30% too narrow, by our tests."], "caution": "Some of these results are doubtful; see the notes after them.", "values": {"host_band_gap_eV": 3.2, "stable_charges": [1, 0], "further_charges_may_be_stable": true, "transition_levels": [{"charges": "+1/0", "above_valence_band_eV": null, "below_conduction_band_eV": null}]}, "structure": {"cell": {"a": 7.405, "b": 4.277, "c": 7.987, "beta": 107.87}, "sites": [["Rb", "1a", 0, 0, 0], ["Rb", "1e", 0.5, 0.5, 0], ["Sr", "1f", 0, 0.5, 0.5], ["Th", "1g", 0.5, 0, 0.5], ["S", "2m", 0.2556, 0, 0.701], ["S", "2n", 0.2831, 0.5, 0.3007]], "relaxed_in": "r²SCAN+rVV10", "starting_structure": "a calculated one from the Alexandria database"}, "ground_state": {"method": "r²SCAN+rVV10", "program": "our DFT code", "energy_above_hull_meV_per_atom": 1, "magnetic_order": "none"}, "notes_on_the_results": {"notes": ["VASP then ran HSE06 on two of the defect's structures and on the perfect cell, with the atoms held. Those are the states that were stable in r²SCAN or might become so, and the hybrid hasn't tested any other charge. The valence-band top is the perfect cell's highest level, moved by r²SCAN's step from its k-point to the true top, and the gap of 3.2 eV is HSE06's by our DFT code. These values leave out spin–orbit coupling, which hardly changes the ground state's gap.", "As the Fermi level rises through the gap, the defect's charge goes from +1 to 0. (+1/0) isn't settled: at a charge of 0, the study in r²SCAN, with self-interaction taken out, traps its electron, and the hybrid binds it less than that study does, and by under 0.6 eV if at all, on a structure from that study. It isn't known whether the defect can turn negative.", "Counting from the valence-band top, the study from r²SCAN+rVV10's energies, in the same gap, has (+1/0) at 2.87 eV. That study's energy at a charge of 0 isn't plain r²SCAN's, whose self-interaction tends to spread a carrier. The trapped electron's energy is taken from its orbital, as calculated in the same structure without that carrier.", "At a charge of +1, it has 1 Th at 2.34 Å and 2 Sr at 2.82 to 2.85 Å, where S had 1 Th at 2.76 Å, 2 Sr at 2.98 Å and 3 Rb at 3.30 to 3.47 Å (of which 3 Rb are now 3.68 to 4.21 Å away), and lies 0.6 Å off the site.", "With self-interaction taken out, the study in r²SCAN traps an electron 0.34 eV from the conduction-band bottom, at a charge of 0. Methods can differ by half an eV or more on such a carrier, even on one structure.", "Much of the conduction-band bottom lies on Th, whose 5f levels r²SCAN+rVV10 misplaces, so the defect's levels are less sure than usual. At a charge of −1 the extra electrons spread widely from each of the search's usual starting structures that settled in PBEsol, whose conduction band lies too low. So four distorted starting structures were relaxed again at a k-point where that band lies 0.15 eV higher. None gave a settled structure with those electrons localised in the gap. A DX centre isn't ruled out.", "These further numbers aren't settled. A state at a charge of 0 isn't counted, since a carrier is bound less than in r²SCAN with its self-interaction taken out. If it is counted, then by HSE06's own states, at +1 and 0, (+1/0) lies 0.01 eV below the conduction-band bottom.", "No starting structure put a second electron into the first one's distortion, so a state with two may lie lower than any here, which would deepen its level or add one.", "HSE06 often makes so wide a gap too narrow, by a few tenths of an eV or, in the widest, by over 2 eV, so levels may lie further from one edge or both than is given, and one just inside the true gap may be missed."], "on_the_method": {"known_error": "Twenty donors' levels were 0.13 eV from measured ones on average, but the eight deeper than 0.1 eV were 0.3 off and the worst 1.2."}}, "run_times": {"this_property": ["Our DFT code, r²SCAN single point, 2 runs (8 atoms): 8 s (36 k-points) and 12 s (168 k-points) on 4 vCPUs.", "Our DFT code, r²SCAN single point with band energies, 3 runs (8 atoms): from 12 s (36 k-points, bands at 30 k-points) to 15 s (36 k-points, bands at 108 k-points) on 4 vCPUs, summing to 40 s.", "Our DFT code, HSE06 single point with band energies (8 atoms, 48 k-points, bands at 4 k-points): 67 s on 16 vCPUs (Intel Xeon).", "Our DFT code, r²SCAN DFPT Γ-point phonons, permittivity and Born charges with their ground state (8 atoms, 60 k-points, further k-points of its own for the field's response): 36 s on 16 vCPUs (Intel Xeon).", "pydefect, finite-size charge corrections, 15 runs: 2 to 4 s each on 4 vCPUs (AMD EPYC), summing to 36 s.", "Its runs, timed or not, include those on the perfect crystal, and the semilocal search for the defect's structures."]}}